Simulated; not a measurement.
{"formula": "NbMn4P2", "space_group": "P4_2/mnm", "property": "Bader charges", "method": {"name": "r²SCAN, with Bader's analysis of the density", "program": "our DFT code", "known_error": "In our tests on over 100 crystals, our DFT code's and VASP's mean charges of an element differed by 0.01 e in the median, and by about 0.3 e at most, in perchlorates, where our DFT code's match a calculation with all the electrons."}, "notes": ["A Bader charge is not an oxidation state: in a salt it's usually smaller, and in an alloy it also counts how the atoms share the space.", "Our own script averages the atoms' charges, and gives any maximum of the density on a bond between two like atoms of a non-metal or metalloid to those atoms.", "Electrons between the atoms, as in an electride, count as an atom's unless the density has a maximum there.", "The remaining notes are on the crystal's structure and ground state.", "r²SCAN can give a metal moments that are too large, or that the real one lacks, and can choose the wrong order."], "values": {"mean_charges_e": {"Nb": 1.29, "Mn": 0.33, "P": -1.3}, "mean_basin_volumes_Å3": {"Nb": 14.2, "Mn": 10.4, "P": 15.7}}, "structure": {"cell": {"a": 6.813, "c": 3.746}, "sites": [["Nb", "2a", 0, 0, 0], ["Mn", "8i", 0.1546, 0.5919, 0], ["P", "4f", 0.2872, 0.2872, 0]], "relaxed_in": "r²SCAN", "starting_structure": "a calculated one, made by putting other elements into a structure from the Materials Project or the Crystallography Open Database and relaxing it with the learned potential PET-OMat"}, "ground_state": {"method": "r²SCAN", "program": "our DFT code", "energy_above_hull_meV_per_atom": 127, "magnetic_order": "antiferromagnetic"}, "run_times": {"this_property": ["Our DFT code, r²SCAN single point with Bader charges (14 atoms, 504 k-points, spin-polarised): 68 s on 16 vCPUs (AMD EPYC)."]}}